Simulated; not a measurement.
{"series": "Os adatoms on metals' bcc (211) faces", "what_changes": "the substrate's metal", "about": "These values are gathered from the members' own records, and the series may have further members that aren't given here. A pair of members is compared in the methods that have both. The methods disagree on it if two put it in opposite orders, each by more than any stated margin, and it's otherwise too close to tell if one is within that margin. Signs are counted likewise. A percentage is null where the mean size is within the margin. Agreement between methods doesn't show that they're right.", "quantities": [{"quantity": "barrier for hopping, in the easiest direction, in eV", "methods_and_checks": ["Plane-wave PAW in the DFT code. Sites and paths were searched on a learned potential that was corrected to each member's first method, and were converged in every semilocal one, while any hybrid's values are single points. A barrier for hopping is the highest saddle on the lowest route that was found from the adatom's lowest site to a copy of it, less that site's energy. On flat faces, mostly of metals, r²SCAN+rVV10's barriers have a median error of 26% against 87 measurements, which misses our mark of 20%."], "members": [{"member": "Mo(211)", "note": "Its own record lists a doubt, and the adatom is only metastable on the surface.", "r²SCAN+rVV10": 0.776, "PBEsol": 0.758, "RPBE": 0.709}, {"member": "W(211)", "note": "Its own record lists a doubt.", "PBEsol": 0.878, "r²SCAN+rVV10": 0.899, "RPBE": 0.825}], "agreement": {"margin": 0.02, "all methods": {"on_each_member's_sign": {"agree": 2, "disagree": 0}, "on_each_pair's_order": {"agree": 1, "disagree": 0}}, "PBEsol against r²SCAN+rVV10": {"on_each_member's_sign": {"agree": 2, "disagree": 0}, "on_each_pair's_order": {"agree": 1, "disagree": 0}, "mean_difference": -0.0195, "mean_absolute_difference_as_percent_of_the_mean_size": 2.3, "mean_absolute_difference_in_changes_between_members_as_percent_of_their_mean_size": 2.4}, "RPBE against r²SCAN+rVV10": {"on_each_member's_sign": {"agree": 2, "disagree": 0}, "on_each_pair's_order": {"agree": 1, "disagree": 0}, "mean_difference": -0.0705, "mean_absolute_difference_as_percent_of_the_mean_size": 8.4, "mean_absolute_difference_in_changes_between_members_as_percent_of_their_mean_size": 5.7}}}, {"quantity": "barrier for hopping, in any other direction, in eV", "methods_and_checks": ["Plane-wave PAW in the DFT code. Sites and paths were searched on a learned potential that was corrected to each member's first method, and were converged in every semilocal one, while any hybrid's values are single points. A barrier for hopping is the highest saddle on the lowest route that was found from the adatom's lowest site to a copy of it, less that site's energy. On flat faces, mostly of metals, r²SCAN+rVV10's barriers have a median error of 26% against 87 measurements, which misses our mark of 20%."], "members": [{"member": "Mo(211)", "note": "Its own record lists a doubt, and the adatom is only metastable on the surface.", "r²SCAN+rVV10": 2.076, "PBEsol": 2.202, "RPBE": 1.836}, {"member": "W(211)", "note": "Its own record lists a doubt.", "PBEsol": 2.292, "r²SCAN+rVV10": 2.042, "RPBE": 1.843}], "agreement": {"margin": 0.02, "all methods": {"on_each_member's_sign": {"agree": 2, "disagree": 0}, "on_each_pair's_order": {"agree": 0, "disagree": 1}}, "PBEsol against r²SCAN+rVV10": {"on_each_member's_sign": {"agree": 2, "disagree": 0}, "on_each_pair's_order": {"agree": 0, "disagree": 1}, "mean_difference": 0.188, "mean_absolute_difference_as_percent_of_the_mean_size": 9.1, "mean_absolute_difference_in_changes_between_members_as_percent_of_their_mean_size": 364.7}, "RPBE against r²SCAN+rVV10": {"on_each_member's_sign": {"agree": 2, "disagree": 0}, "on_each_pair's_order": {"agree": 0, "disagree": 0, "too_close_to_tell": 1}, "mean_difference": -0.219, "mean_absolute_difference_as_percent_of_the_mean_size": 10.7, "mean_absolute_difference_in_changes_between_members_as_percent_of_their_mean_size": 120.6}}}, {"quantity": "barrier for exchange with a surface atom, in eV", "methods_and_checks": ["Plane-wave PAW in the DFT code. Sites and paths were searched on a learned potential that was corrected to each member's first method, and were converged in every semilocal one, while any hybrid's values are single points. In an exchange the adatom takes a surface atom's place, and that atom becomes the adatom. On flat faces, mostly of metals, r²SCAN+rVV10's barriers have a median error of 26% against 87 measurements, which misses our mark of 20%."], "members": [{"member": "Mo(211)", "note": "Its own record lists a doubt, and the adatom is only metastable on the surface.", "r²SCAN+rVV10": 1.292, "PBEsol": 1.274, "RPBE": 1.194}, {"member": "W(211)", "note": "Its own record lists a doubt.", "PBEsol": 1.747, "r²SCAN+rVV10": 1.809, "RPBE": 1.666}], "agreement": {"margin": 0.02, "all methods": {"on_each_member's_sign": {"agree": 2, "disagree": 0}, "on_each_pair's_order": {"agree": 1, "disagree": 0}}, "PBEsol against r²SCAN+rVV10": {"on_each_member's_sign": {"agree": 2, "disagree": 0}, "on_each_pair's_order": {"agree": 1, "disagree": 0}, "mean_difference": -0.04, "mean_absolute_difference_as_percent_of_the_mean_size": 2.6, "mean_absolute_difference_in_changes_between_members_as_percent_of_their_mean_size": 8.5}, "RPBE against r²SCAN+rVV10": {"on_each_member's_sign": {"agree": 2, "disagree": 0}, "on_each_pair's_order": {"agree": 1, "disagree": 0}, "mean_difference": -0.121, "mean_absolute_difference_as_percent_of_the_mean_size": 7.8, "mean_absolute_difference_in_changes_between_members_as_percent_of_their_mean_size": 8.7}}}, {"quantity": "adsorption energy, in eV", "methods_and_checks": ["Plane-wave PAW in the DFT code. Sites and paths were searched on a learned potential that was corrected to each member's first method, and were converged in every semilocal one, while any hybrid's values are single points. An adsorption energy is from the clean slab and the free atom, and is negative where the atom binds. Against 26 measured adsorption energies of metal atoms, nearly all on metals, r²SCAN+rVV10's median error is 26% (0.53 eV; always guessing the measured median gives 15%), and it binds too strongly in 21. That misses our mark of 10%."], "members": [{"member": "Mo(211)", "note": "Its own record lists a doubt, and the adatom is only metastable on the surface.", "r²SCAN+rVV10": -7.538, "PBEsol": -8.467, "RPBE": -6.825}, {"member": "W(211)", "note": "Its own record lists a doubt.", "PBEsol": -8.829, "r²SCAN+rVV10": -7.939, "RPBE": -7.182}], "agreement": {"margin": 0.02, "all methods": {"on_each_member's_sign": {"agree": 2, "disagree": 0}, "on_each_pair's_order": {"agree": 1, "disagree": 0}}, "PBEsol against r²SCAN+rVV10": {"on_each_member's_sign": {"agree": 2, "disagree": 0}, "on_each_pair's_order": {"agree": 1, "disagree": 0}, "mean_difference": -0.91, "mean_absolute_difference_as_percent_of_the_mean_size": 11.8, "mean_absolute_difference_in_changes_between_members_as_percent_of_their_mean_size": 9.7}, "RPBE against r²SCAN+rVV10": {"on_each_member's_sign": {"agree": 2, "disagree": 0}, "on_each_pair's_order": {"agree": 1, "disagree": 0}, "mean_difference": 0.735, "mean_absolute_difference_as_percent_of_the_mean_size": 9.5, "mean_absolute_difference_in_changes_between_members_as_percent_of_their_mean_size": 11.0}}}]}